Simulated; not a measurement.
{"step": "AlH2(acac)* → AlH(acac)* + H*", "abbreviations": {"acac": "acetylacetonate, C5H7O2"}, "face": "CoAl(110)", "about": "Part of a network of reactions for the thermal atomic layer deposition of CoAl on itself. The slab was cut from the crystal at rev-vdW-DF2's lattice (a = 2.839 Å), and is 6.2 Å thick, with its lowest 50% of atoms held and Al and Co outermost. It's the face that NiAl and RhAl have lowest in rev-vdW-DF2, and its surface energy is 5% above that of CoAl's own lowest, (210), at the middle of the film's range of chemical potentials. In rev-vdW-DF2's tests of this slab with Cl, CO and an adatom, a finer k-mesh than the energies' moved an energy of adsorption by up to 0.02 eV (0.8%), a wider cell (where the site was the same) by 0.006 eV (0.3%), and more held layers by 0.04 eV (1.9%), where the percentages are of those energies' mean size. The clean slab has no moment in rev-vdW-DF2, but r²SCAN+rVV10 has a magnetic state that is 41 meV an atom lower, which isn't used.", "method": "Plane-wave PAW DFT in our DFT code. rev-vdW-DF2 made the structures and vibrations, from starts that learned potentials proposed, and r²SCAN+rVV10, optB88-vdW and RPBE are single points on those structures. optB88-vdW is close kin to rev-vdW-DF2, so their agreement shows little, and RPBE has no dispersion, so it binds large fragments too weakly. A star marks what is adsorbed. Each fragment is alone in its cell on a clean face, where a film that grows is crowded and rough. Energies are electronic, with no zero-point energy unless they say so. The slab is Al32Co32, with its lowest 32 atoms held, in a cell of 0.91 nm² by 25 Å, with a dipole correction. Its k-mesh is 2×2 shifted for structures and 3×3 shifted for energies, which are extrapolated from a Gaussian smearing of 0.2 eV. Each energy had a search for lower electronic states. rev-vdW-DF2's also tested for a magnet, and the other methods have spin only where it found one. Wavenumbers are with the slab held still, so by the reduced mass the stretch of a bond to one of its atoms is too low, by up to about half where that atom is much the lighter. Reactants and products are each at their lowest found, and apart, from runs that aren't among those timed here. Free molecules and solids were relaxed in rev-vdW-DF2 too, in cells and meshes of their own, and each method has one cutoff for them and the slab. Atoms count as bonded within 1.22 times the sum of their covalent radii plus 0.1 Å, and hollows of different stacking aren't told apart.", "search": "The learned potential PET-MAD began 18 scans and 40 guesses with the bonds half made, and refined the lowest, which it also tried at 24 other places. Another learned potential climbed from 32 copies of the lowest tops. DFT tried 2 of the lowest paths, and a lower one may exist. Moves between sites and conformers are taken to be faster than the step. One calculator jumped between all these structures, which is the likely cause of any warning on its trajectory's energy.", "known_errors": ["Against 15 barriers of small molecules on Ru, Rh, Ir and NiAl, derived from measurements (three are those of functionals that match molecular beams, one of them RPBE), the mean absolute error was 0.41 eV (46% of the mean size) in rev-vdW-DF2, 0.50 (55%) in r²SCAN+rVV10, 0.35 (39%) in optB88-vdW and 0.16 (18%) in RPBE. On average rev-vdW-DF2 put the 7 from the gas 0.56 eV (77%) too low, the 5 splittings on the surface 0.29 eV (31%) too low and the 3 recombinations 0.28 eV (22%) too high. In rev-vdW-DF2, 29 differences between them of over 0.2 eV (0.87 on average) were 58% off, and 86% had the right sign. So rev-vdW-DF2 missed our pass mark (0.2 eV and 25%, with differences under 50% off and 85% right in sign). RPBE met it. Trends between faces are barely tested. No measured case had a halogen, a precursor or a large ligand, or was on Mo or a silicide.", "In all 26 whole reactions that were checked against tabulated enthalpies (of metal halides, carbonyls and RuO₄), all four methods put the way from the gaseous precursor to the film too far uphill, by a mean 1.6 to 1.9 eV a molecule (47% to 57% of the mean size). Their spread doesn't show this error, and how it's shared among the steps is unknown.", "A random 162 steps were searched again on PET-MAD alone, about three times as hard and from another seed. In rev-vdW-DF2 its top was over 0.1 eV lower (about 14% of a typical barrier) in 24, and that much higher in 11. Only 10 of the lower ones were converged saddles that lead to the products, and those were at most 0.5 eV lower.", "As a test of the program alone, VASP made r²SCAN+rVV10 single points on the same structures for 1099 steps of smaller fragments without spin. Its barriers differed from our DFT code's by a mean 0.004 eV (0.6% of their mean size), and by at most 0.03."], "outcome": "The top is a saddle that was converged on DFT's forces, with a negative curvature along its mode. DFT relaxations from its two sides gave the structures before and after it. Those could stop at 0.05 eV/Å, so either may be a shelf and no true minimum.", "top_above_the_reactants_eV": {"rev-vdW-DF2": 0.02, "r²SCAN+rVV10": 0.04, "optB88-vdW": 0.03, "RPBE": 0.03, "range": "0.02 eV, of values near zero (0.02 eV without RPBE)"}, "top_above_the_free_molecule_eV": {"rev-vdW-DF2": -3.47, "r²SCAN+rVV10": -3.99, "optB88-vdW": -3.34, "RPBE": -2.49, "range": "1.50 eV, 45% of their mean size (0.65 eV without RPBE)", "signs": "agree"}, "reaction_energy_eV": {"rev-vdW-DF2": -0.09, "r²SCAN+rVV10": -0.06, "optB88-vdW": -0.07, "RPBE": -0.11, "range": "0.05 eV, of values near zero (0.03 eV without RPBE)", "signs": "agree"}, "rates": {"about": "By transition-state theory, at kT/h over the highest in free energy of the top and the two sides, with no tunnelling, diffusion or count of equivalent paths. Where two fragments meet, a constant is per site, and is to be multiplied by both coverages. The adsorbate's atoms vibrate harmonically on a rigid slab, with imaginary modes and those under 50 cm⁻¹ raised to that, which understates the entropy of what is loosely bound.", "°C": [200, 300, 400], "forward": "In every method its free energy only falls, so it's at the theory's ceiling of kT/h, about 1e13 per s.", "backward": {"rev-vdW-DF2_zero_point_change_to_the_top_eV": -0.03, "rev-vdW-DF2_prefactor_over_the_top_at_300_°C_per_s": "9.0e+12", "log10_rate_constant_per_s": {"rev-vdW-DF2": [11.6, 11.9, 12.1], "r²SCAN+rVV10": [12.0, 12.2, 12.4], "optB88-vdW": [11.8, 12.1, 12.3], "RPBE": [11.5, 11.8, 12.0], "range": [0.5, 0.4, 0.4], "range_without_RPBE": [0.4, 0.3, 0.3]}}, "from_the_gas": {"about": "Of an ideal gas that is trapped at every collision, and then either leaves or takes this step, on 15 sites a nm².", "collisions_per_site_and_s_at_10_Pa": [7100.0, 6500.0, 6000.0], "log10_chance_per_collision": {"rev-vdW-DF2": [0.0, 0.0, 0.0], "r²SCAN+rVV10": [0.0, 0.0, 0.0], "optB88-vdW": [0.0, 0.0, 0.0], "RPBE": [0.0, 0.0, 0.0], "range": [0.0, 0.0, 0.0], "range_without_RPBE": [0.0, 0.0, 0.0]}}}, "in_rev-vdW-DF2": {"apart": {"AlH2(acac)*": "Al to 2 Al and 2 Co; H to 1 Co (×2)", "AlH(acac)*": "Al to 2 Al and 2 Co; H to 1 Co", "H*": "H to 2 Co"}, "along_the_path": {"before": {"eV_against_the_top_on_the_structures_mesh": -0.02, "parting_Al1–H17_Å": 1.98, "bonded": "Al to 2 Al and 2 Co; H to 1 Co (×2)"}, "top": {"eV_against_the_top_on_the_structures_mesh": 0.0, "parting_Al1–H17_Å": 2.29, "bonded": "Al to 2 Al and 2 Co; H to 1 Co (×2)"}, "after": {"eV_against_the_top_on_the_structures_mesh": -0.1, "parting_Al1–H17_Å": 2.87, "bonded": "Al to 2 Al and 2 Co; H to 1 Co; H to 2 Co"}}, "at_the_top": {"bonds_to_the_slab_Å": {"Al1–Co(s)": [2.35, 2.36], "Al1–Al(s)": [2.82, 2.83], "H16–Co(s)": [1.55], "H17–Co(s)": [1.54]}, "own_bonds_Å": {"C2–C6": 1.49, "Al1–O7": 1.83, "C6–O7": 1.3, "C6–C8": 1.4, "C8–C10": 1.41, "C10–C11": 1.49, "Al1–O15": 1.83, "C10–O15": 1.3, "Al1–H16": 1.88}, "bader_charge_e": 0.45, "bader_charges_e": {"Al1": 2.14, "C2": 0.01, "C6": 0.73, "O7": -1.3, "C8": -0.05, "C10": 0.73, "C11": 0.01, "O15": -1.3}, "work_function_eV": {"clean": 5.0, "with_it": 3.35}, "d_band_centre_of_the_bonded_atoms_when_clean_eV": -0.72, "largest_move_of_a_slab_atom_Å": 0.18, "wavenumbers_cm-1": "378i 12 30 42 91 104 118 134 165 166 178 196 255 274 338 374 388 411 535 538 610 641 691 783 818 933 936 1002 1007 1014 1017 1170 1283 1340 1346 1359 1411 1412 1425 1429 1512 1518 1681 1723 2927 2930 2994 2996 3053 3054 3119", "structure_Å": "Al1 0.00 0.00 1.80; C2 -1.16 2.83 4.47; H3 -2.14 2.45 4.79; H4 -0.66 3.33 5.31; H5 -1.34 3.55 3.66; C6 -0.35 1.70 3.92; O7 -0.95 0.98 3.03; C8 0.97 1.45 4.33; H9 1.41 2.12 5.06; C10 1.71 0.34 3.90; C11 3.08 0.06 4.42; H12 3.80 0.16 3.58; H13 3.38 0.74 5.23; H14 3.14 -0.98 4.76; O15 1.27 -0.51 3.03; H16 -1.06 -1.52 1.49; H17 1.26 1.80 1.18; Al(s) -1.75 1.13 -0.10; Al(s) 1.66 -1.27 -0.10; Co(s) -0.86 -1.23 -0.02; Co(s) 0.79 1.11 -0.11"}}, "notes": ["No barrier was sought between the gas and its adsorbed state."], "run_times": ["a search for a fragment's poses with the learned potential PET-MAD (81 atoms): 621 s on 16 vCPUs (AMD EPYC).", "a search for a step's saddles with the learned potential PET-MAD (81 atoms): 1,175 s on 16 vCPUs (AMD EPYC).", "rev-vdW-DF2 search for a saddle and its ends in our DFT code, with the learned potential PET-MAD choosing the steps, 2 runs (81 atoms): 310 to 401 s each on 16 vCPUs (AMD EPYC, Intel Xeon).", "rev-vdW-DF2 relaxation of a slab in our DFT code (64 atoms): 17 s on 16 vCPUs (AMD EPYC).", "rev-vdW-DF2 single point on a slab in our DFT code, with a search for lower electronic states, 3 runs (64 to 81 atoms): 11 to 340 s each on 16 vCPUs (AMD EPYC).", "r²SCAN+rVV10 single point on a slab in our DFT code, with a search for lower electronic states, 2 runs (64 to 81 atoms): 66 to 174 s each on 16 vCPUs (AMD EPYC).", "optB88-vdW single point on a slab in our DFT code, with a search for lower electronic states, 2 runs (64 to 81 atoms): 23 to 121 s each on 16 vCPUs (AMD EPYC, Intel Xeon).", "RPBE single point on a slab in our DFT code, with a search for lower electronic states, 2 runs (64 to 81 atoms): 18 to 23 s each on 16 vCPUs (AMD EPYC).", "searches for saddles and their ends with a learned potential, and not DFT (81 atoms): 17 s on one shared H100.", "rev-vdW-DF2 force constants of an adsorbate by finite differences in our DFT code, 3 runs (81 atoms): 753 to 5,773 s each on 16 vCPUs (Intel Xeon)."]}